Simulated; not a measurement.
{"formula": "Mn2ZnAs2", "space_group": "C2", "property": "the band gap in LAK, TASK, mTASK or HLE17, semilocal stand-ins for a hybrid", "method": {"name": "a meta-GGA made for gaps, starting from the crystal as relaxed in r²SCAN", "program": "VASP 6.6.1", "settings": {"functional": "HLE17"}, "run_in": "HLE17", "in_general": "Each meta-GGA is self-consistent on the ground state's structure and magnetic order, without spin–orbit coupling. Against measured gaps, our mean signed errors for s–p semiconductors and for insulators over 4.5 eV were: TASK +0.1 and −0.5 eV, mTASK +0.4 and +0.5, LAK −0.2 and −2.4, HLE17 −0.3 and −1.7, and r²SCAN −0.6 and −2.5. All were low for oxides with empty d shells, and TASK averaged −0.7 in oxides and fluorides. VASP gives the levels, and our own scripts find the band edges. Any check in GPAW calls Libxc through a wrapper of our own for LAK and HLE17, and makes some of its PAW files afresh.", "caveats": ["HLE17's authors scaled its exchange and correlation empirically, partly to match semiconductors' measured band gaps, and this crystal may have been among those used.", "This follows a structure of 1991, with all the Zn in octahedra. The real crystal may have Zn and Mn mixed."]}, "structure": {"cell": {"a": 6.626, "b": 4.449, "c": 6.719, "beta": 100.05}, "sites": [["Mn", "4c", 0.1672, 0, 0.3729], ["Zn", "2a", 0, 0.2421, 0], ["As", "4c", 0.2207, 0.013, 0.7603]], "relaxed_in": "r²SCAN", "starting_structure": "a calculated one from the Materials Project"}, "values": {"band_gap_in_HLE17_in_eV": 0.85, "excess_of_the_least_direct_gap_over_the_band_gap_in_HLE17_in_eV": 0.07}, "notes_on_the_results": {"notes": ["Band gap in HLE17, by VASP, on the structure and in the magnetic order that r²SCAN gave: 0.85 eV, indirect. The least direct gap is 0.92 eV. That is in the zone of the magnetic cell, which is twice as large as the crystal's primitive cell and folds its bands.", "Band gap in r²SCAN itself, by our DFT code in the ground state: 0.62 eV, indirect.", "Moments within atomic spheres in HLE17: Mn 4.15 μB (r²SCAN has 3.95)."]}, "run_times": {"this_calculation": ["VASP, HLE17 ground state and band-edge search, including its r²SCAN start (10 atoms, 120 k-points, spin-polarised): 41 min on 16 vCPUs (AMD EPYC)."]}}